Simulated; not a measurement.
{"formula": "Ru3Rh", "space_group": "Pmm2", "property": "optical response and colour of a metal", "method": {"name": "r²SCAN", "program": "dft", "known_error": "In our tests on 21 metals, its reflectance near 633 nm missed the measured one by 4 percentage points in the median, but by 19 to 28 in copper, TiN and AuAl₂, and in an earlier test by 38 in VN."}, "notes": ["The spectrum is that of independent particles, without local fields or spin–orbit coupling. The free electrons' damping isn't calculated, but taken as 0.1 eV. The transitions between bands are smeared by 0.1 eV, and their lifetimes, which would smooth peaks and dips, are left out.", "A reflectance is a flat surface's at normal incidence, and the colour is that of its mirror reflection in daylight. They and ε are means over polarisations. The film is free-standing and has that mean ε, and the sunlight is AM1.5G. The sphere is far smaller than the wavelength, and a value for a range is a mean over photon energy.", "The lowest plasmon is taken as the first energy at which ε₁ rises through zero with an ε₂ under 2, or under 5 if that zero is sharp. The strongest peak of energy loss can lie far higher. Over 8 eV ε₁ often grazes zero, so the plasmon can be many eV wide, and another zero could have counted. Its energy hasn't been tested against measurement."], "values": {"unscreened_plasma_energy_of_free_electrons_eV": 7.62, "least_unscreened_plasma_energy_over_polarisations_eV": 7.48, "polarisation_of_plasmon_and_onset": "none, as they are those of the mean ε", "lowest_plasmon_eV": 10.33, "interband_onset_eV": null, "reflectance_percent": {"450 nm": 73, "550 nm": 74, "633 nm": 71, "650 nm": 70}, "permittivity_at_633_nm": {"ε1": -3.3, "ε2": 56}, "interband_ε2": {"0.5 eV": 115, "0.75 eV": 66, "1 eV": 55, "1.25 eV": 48, "1.5 eV": 50, "2 eV": 56, "3 eV": 33, "5 eV": 7.8}, "plasmonic_quality_−ε1/ε2_at_633_nm": 0.06, "colour_CIELAB": {"L*": 88, "a*": -2, "b*": 0, "C*": 2}, "sunlight_absorbed_by_an_opaque_piece_percent": 26, "daylight_through_a_10_nm_film_percent": 6, "width_of_hyperbolic_range_eV": 0.0, "absorption_of_a_small_sphere_in_water_um2_per_um3": {"400 to 700 nm": 5.5, "700 to 1350 nm": 2.5}, "mean_interband_ε2_from_800_to_2500_nm": 61}, "structure": {"cell": {"a": 2.702, "b": 4.273, "c": 4.688}, "sites": [["Ru", "1a", 0, 0, 0], ["Ru", "1b", 0, 0.5, 0.3306], ["Ru", "1c", 0.5, 0, 0.4986], ["Rh", "1d", 0.5, 0.5, 0.8317]], "relaxed_in": "r²SCAN", "starting_structure": "a calculated one from the Alexandria database"}, "ground_state": {"method": "r²SCAN", "program": "dft", "energy_above_hull_meV_per_atom": 16, "magnetic_order": "none"}, "notes_on_the_results": {"notes": ["The free electrons' plasma energy is 7.62 eV (7.8 along a, 7.5 along b and 7.5 along c). With the transitions between bands, the lowest plasmon lies at 10.33 eV, where the mean ε₁ rises through zero and ε₂, with the free electrons' part, is 0.94.", "The mean ε₂ of the transitions between bands is already over 1 at 0.3 eV, the lowest energy that is looked at, so no onset is given. A clear window, in which it stays under 1 just above the plasmon, is looked for only where the plasmon lies under 5 eV.", "At 633 nm, by axis, ε is 6.2 + 60i along a, −23 + 48i along b and 6.5 + 61i along c. Depending on the polarisation, it reflects 68% along a, 75% along b and 69% along c, a contrast of 7 points.", "The absorption of a small sphere of it in water has no strong, clear peak between 0.5 and 5 eV, but rises to 32 μm² per μm³ by 5 eV. The sphere's plasmon needs ε₁ near −3.5 and a small ε₂.", "From 1.30 eV to 2.08 eV, ε₁ is negative for one polarisation and positive for another. But to count as hyperbolic it has to be larger in size than ε₂ in both, and no such range is 0.05 eV wide. Within that stretch it comes nearest at 1.76 eV, where ε is 8.0 + 54i along a, −24 + 52i along b and 11 + 53i along c."]}, "run_times": {"this_property": ["r²SCAN single point with independent-particle optics (4 atoms, 1,078 k-points, 539-point k-mesh for the optics, 74 bands, k·p interpolation between the k-points): 1.7 min on 4 vCPUs (Intel Xeon)."]}}